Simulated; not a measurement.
{"material": "amorphous Si₆₅Al₃₅ oxynitride with 53% N", "nominal_atomic_percent": {"Al": 14.33, "N": 31.3, "O": 27.76, "Si": 26.61}, "how_its_cells_were_made": "The learned potential PET-MAD-S 1.6 cooled 6 melts of about 102 atoms (starting temperature 3800 to 4200 K) at 84 to 91 K/ps, with its pressure corrected to DFT's, to 45% of their starting temperature, and then to 300 K in a few ps. VASP, in r²SCAN+rVV10 without spin, then relaxed each glass's atoms and volume at 0 K. Springs kept the hot anions from pairing. So fast a quench leaves more disorder than a real glass has, and the composition may really crystallise or unmix.", "cell": "Number 3 of 6. One cell's values scatter about the glass's.", "atoms_in_the_cell": {"Al": 14, "N": 32, "O": 29, "Si": 28}, "structure": {"method": "A learned potential's quench, last relaxed in r²SCAN+rVV10 by our DFT code.", "cubic_cell_side_angstrom": 10.706, "positions_angstrom": {"Al": [[1.24, 10.15, 2.7], [6.13, 0.94, 5.99], [5.31, 1.9, 3.18], [2.1, 5.94, 6.29], [8.6, 9.92, 4.58], [0.28, 4.39, 3.32], [4.46, 7.01, 0.92], [2.67, 9.97, 10.54], [9.21, 4.39, 6.86], [4.83, 0.74, 9.63], [6.06, 6.03, 3.75], [8.95, 1.23, 6.46], [4.14, 7.31, 5.34], [8.78, 9.85, 9.05]], "N": [[4.56, 4.67, 8.5], [4.41, 10.29, 0.14], [9.93, 5.81, 3.83], [1.85, 4.57, 2.42], [10.3, 0.13, 6.13], [5.86, 6.9, 5.26], [10.14, 3.95, 8.33], [1.79, 4.4, 7.19], [2.5, 6.63, 0.6], [4.48, 0.24, 5.75], [1.46, 9.27, 6.68], [1.96, 10.7, 4.28], [6.2, 2.02, 7.63], [5.33, 8.39, 1.92], [9.58, 8.46, 5.24], [5.18, 7.1, 9.96], [3.4, 7.2, 7.31], [3.96, 2.76, 6.62], [9.79, 10.16, 10.58], [8.68, 2.95, 5.89], [2.02, 8.62, 9.46], [1.95, 1.42, 6.68], [1.97, 4.13, 9.97], [8.57, 5.99, 6.25], [7.27, 4.6, 3.78], [7.88, 3.11, 9.94], [6.03, 2.78, 1.67], [4.53, 0.27, 3.02], [6.37, 4.41, 6.36], [3.97, 4.39, 0.58], [6.3, 6.8, 7.83], [3.19, 5.77, 4.8]], "O": [[7.44, 7.04, 3.15], [0.3, 0.9, 1.81], [8.44, 5.58, 1.49], [10.66, 9.04, 2.28], [0.9, 6.28, 8.95], [2.62, 9.57, 1.68], [1.88, 3.45, 4.71], [10.06, 4.81, 10.68], [0.5, 6.54, 6.08], [8.07, 6.57, 9.83], [9.72, 8.85, 8.01], [10.36, 7.4, 0.26], [6.32, 2.19, 4.65], [10.33, 2.21, 10.4], [3.86, 0.12, 8.27], [3.71, 8.7, 4.44], [7.66, 0.13, 5.87], [4.19, 2.32, 9.62], [6.61, 1.09, 10.17], [7.3, 9.61, 3.45], [1.63, 0.59, 10.28], [8.55, 0.87, 8.31], [8.19, 8.46, 1.25], [9.37, 0.57, 3.74], [7.26, 9.04, 9.28], [4.24, 3.55, 3.25], [5.21, 5.72, 2.21], [9.97, 3.08, 2.91], [8.38, 1.54, 1.51]], "Si": [[6.84, 6.13, 6.39], [2.87, 4.47, 3.8], [1.0, 4.64, 8.65], [1.25, 0.14, 5.82], [5.28, 3.55, 7.34], [2.3, 3.06, 6.32], [9.63, 1.57, 2.57], [9.17, 6.15, 0.18], [4.75, 6.4, 8.44], [6.98, 8.47, 2.4], [1.4, 7.22, 10.18], [2.39, 8.51, 7.83], [7.26, 3.55, 5.12], [10.36, 9.17, 6.59], [9.56, 3.49, 9.83], [6.77, 7.5, 9.31], [8.42, 5.64, 3.1], [9.8, 6.77, 5.31], [3.61, 1.07, 6.96], [2.35, 4.93, 0.82], [0.16, 0.76, 0.11], [5.01, 4.11, 1.81], [3.67, 3.8, 9.72], [7.34, 1.86, 8.84], [3.68, 10.3, 4.4], [9.73, 8.9, 1.0], [4.38, 9.86, 1.74], [7.23, 2.23, 0.62]]}}, "density": {"method": "The volume that VASP's r²SCAN+rVV10 gave after the learned potential's quench.", "known_error": "It was 4% from the measured density (root mean square) in 45 oxide glasses and dense films.", "g_per_cm3": 2.81}, "thermal_conductivity": {"method": "Calculated by the harmonic theory of Allen and Feldman, in r²SCAN+rVV10 without spin, by our plane-wave PAW DFT code. That relaxed the cell's atoms again at its volume, to 0.003 eV/Å, and found its force constants by perturbation theory, at 500 eV and Γ. They were interpolated to 4×4×4 wavevectors, with the long-ranged forces of the Born charges. A mode's diffusivity sums its couplings to the others by the heat flux, and we gave that sum's delta function a Gaussian's standard deviation of 1.6 meV, which is four spacings of the lower half of the modes. The modes have Bose–Einstein statistics, and the structure is frozen at every temperature. Anharmonicity, the long free paths of sound waves, any electrons' heat and a film's interfaces are left out.", "known_error": "It usually reads low, and it failed its check on films. For about 55 bulk oxide glasses at room temperature, it gave a median 0.8 of the measured value, and 0.65 to 1.1 for eight in ten. About a quarter of those were measured as diffusivities, which we multiplied by our own heat capacities. For 19 oxide and nitride films the median was 0.8 too, but that range was 0.5 to 1.6, and it predicted the changes between one laboratory's films no better than assuming none. In–Zn and In–Ga–Zn oxides read 0.45 to 0.75, and no oxide of Hf or Zr could be checked. Other temperatures are nearly unchecked, and the cold values can be much lower still, as Si₃N₄'s was at 100 K.", "at_300_k_w_per_m_k": 1.27, "along_x_y_and_z_at_300_k_w_per_m_k": [1.24, 1.22, 1.36], "by_temperature_w_per_m_k": {"100 K": 0.504, "150 K": 0.789, "200 K": 1.0, "250 K": 1.16, "300 K": 1.27, "400 K": 1.43, "500 K": 1.52, "600 K": 1.58}}, "dielectric_response": {"method": "Perturbation theory in r²SCAN+rVV10 by our DFT code, on a shifted 2×2×2 mesh, with the ions' part from the harmonic modes at Γ. One soft mode can dominate that part in a cell.", "known_error": "These weren't themselves checked against measurements. In 356 oxide cells both constants were a median 2% above those of a method in VASP, whose static constant erred by about 25% against measured oxides. That one was 1.6 to 1.8 times too high for five of nine films with much La or Zr, and only 0.4 to 0.6 of the four highest measured constants, those of Nb₂O₅, SrTa₂O₆, LaLuO₃ and a bismuth borate.", "electronic_dielectric_constant": 3.26, "static_dielectric_constant": 8.28, "mean_born_charges_e": {"Al": 2.78, "N": -2.25, "O": -1.94, "Si": 3.18}}, "run_times": ["r²SCAN+rVV10 relaxation, perturbation theory with a field and Allen–Feldman sums in our DFT code (103 atoms): 393 s on 16 vCPUs (AMD EPYC)."]}